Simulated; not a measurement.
{"formula": "Ba3Mg", "space_group": "Cmcm", "property": "electric field gradients and quadrupole couplings", "method": {"name": "r²SCAN", "program": "dft", "known_error": "In our tests on 74 crystals, none a known magnet or with a U, 83 quadrupole couplings lay typically 10% from the measured ones, but small ones can be far off, and in four salts with nearly degenerate d orbitals Fe's Mössbauer splittings were mostly 1.6 to 3 times too large."}, "notes": ["The gradients are for atoms at rest. Vzz is the tensor's principal value of largest size. A coupling is the size of eQVzz/h, for the isotope's tabulated quadrupole moment Q (Stone, IAEA, INDC(NDS)-0833, 2021). A site's number counts its element's sites in the structure's order.", "The gradients are those of the magnetic state, whose order, uneven filling of the orbitals or slight distortion can give a site a gradient or an asymmetry that the structure's symmetry forbids. Where it makes a site's atoms differ, the largest is given. An NQR line leaves out the hyperfine field of that order, which would split it."], "caution": "Some of these results are doubtful; see the notes after them.", "structure": {"cell": {"a": 10.912, "b": 12.448, "c": 6.206}, "sites": [["Ba", "4c", 0, 0.1, 0.25], ["Ba", "8g", 0.1975, 0.3815, 0.25], ["Mg", "4c", 0, 0.7011, 0.25]], "relaxed_in": "r²SCAN", "starting_structure": "a calculated one from the Alexandria database"}, "values": {"sites": {"Ba1": {"Vzz_1e21_V_per_m2": 4.22, "asymmetry": 0.21, "isotope": "137Ba", "quadrupole_coupling_size_MHz": 24.1, "highest_NQR_line_MHz": 12.1}, "Ba2": {"Vzz_1e21_V_per_m2": 3.78, "asymmetry": 0.29, "isotope": "137Ba", "quadrupole_coupling_size_MHz": 21.6, "highest_NQR_line_MHz": 10.9}, "Mg": {"Vzz_1e21_V_per_m2": 0.3, "asymmetry": 0.69, "Vzz_axis": "along a", "isotope": "25Mg", "quadrupole_coupling_size_MHz": 1.42, "highest_NQR_line_MHz": 0.396}}}, "ground_state": {"method": "r²SCAN", "program": "dft", "energy_above_hull_meV_per_atom": 56, "magnetic_order": "ferrimagnetic", "kind_of_order_is_decided_in_this_method": false}, "notes_on_the_results": {"notes": ["At Ba1 and Ba2, a coarser mesh of k-points may change the gradient by up to a quarter, or by 0.04 × 10²¹ V/m² where it is small.", "The remaining notes are on the crystal's structure and ground state.", "Started from a learned potential's guess instead, DFT relaxes the crystal into another form, with space group P6_3/mmc and 51.34 Å³ per atom, which is 12 meV per atom lower.", "Another structure of this formula, one from Alexandria in space group P4/mmm, lies 45 meV per atom below the crystal.", "DFT often gives a metal weak moments that the real one lacks, so this one's may not be real."]}, "run_times": {"this_property": ["r²SCAN single point with electric field gradients, 2 runs (8 atoms, spin-polarised): 91 s (432 k-points) and 2.2 min (1,000 k-points) on 16 vCPUs (Intel Xeon)."]}}